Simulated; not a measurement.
{"formula": "V4NiRu5", "space_group": "P4/mmm", "property": "Bader charges", "method": {"name": "r²SCAN, with Bader's analysis of the density", "program": "our DFT code", "known_error": "In our tests on over 100 crystals, our DFT code's and VASP's mean charges of an element differed by 0.01 e in the median, and by about 0.3 e at most, in perchlorates, where our DFT code's match a calculation with all the electrons."}, "notes": ["Sites are numbered by element in the order of the structure's list, and are given only where an element's atoms differ by 0.05 e or more.", "A Bader charge is not an oxidation state: in a salt it's usually smaller, and in an alloy it also counts how the atoms share the space.", "Our own script averages the atoms' charges, and gives any maximum of the density on a bond between two like atoms of a non-metal or metalloid to those atoms.", "Electrons between the atoms, as in an electride, count as an atom's unless the density has a maximum there.", "The remaining notes are on the crystal's structure and ground state.", "r²SCAN can give a metal moments that are too large, or that the real one lacks, and can choose the wrong order."], "values": {"mean_charges_e": {"V": 1.14, "Ni": -0.08, "Ru": -0.9}, "charges_of_unlike_sites_e": {"Ru1": -1.1, "Ru2": -0.63, "Ru3": -1.06}, "mean_basin_volumes_Å3": {"V": 9.1, "Ni": 10.6, "Ru": 16.8}}, "structure": {"cell": {"a": 3.013, "c": 14.481}, "sites": [["V", "2g", 0, 0, 0.1849], ["V", "2g", 0, 0, 0.3955], ["Ni", "1a", 0, 0, 0], ["Ru", "1d", 0.5, 0.5, 0.5], ["Ru", "2h", 0.5, 0.5, 0.0972], ["Ru", "2h", 0.5, 0.5, 0.2958]], "relaxed_in": "r²SCAN", "starting_structure": "a calculated one from the Alexandria database"}, "ground_state": {"method": "r²SCAN", "program": "our DFT code", "energy_above_hull_meV_per_atom": 45, "magnetic_order": "ferrimagnetic"}, "run_times": {"this_property": ["Our DFT code, r²SCAN single point with Bader charges (10 atoms, 676 k-points, spin-polarised): 86 s on 4 vCPUs (AMD EPYC)."]}}